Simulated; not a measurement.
{"formula": "MgCdO2", "space_group": "R3m", "property": "band gap under pressure", "method": {"name": "r²SCAN, from cells of slightly less and more volume with the shape and atoms relaxed, at 0 K", "program": "dft", "known_error": "In our tests of r²SCAN on nine mostly stiff crystals without moments, the gap's dE/d ln V was on average 1.0 eV from the measured one and its dE/dP 7 meV per GPa, though a soft crystal's error per GPa can be many times that."}, "notes": ["The remaining notes are on the crystal's structure and ground state.", "The gap of an oxide of Zn, Cd, In or tetravalent Sn in r²SCAN is often half the real one."], "caution": "Some of these results are doubtful; see the notes after them.", "values": {"gap_slope_with_pressure_meV_per_GPa": 6.2, "gap_slope_with_log_volume_eV": -0.68, "least_direct_gap_slope_with_log_volume_eV": -0.68, "hydrostatic_bulk_modulus_GPa": 110}, "structure": {"cell": {"a": 3.37, "c": 17.02}, "sites": [["Mg", "3a", 0, 0, 0], ["Cd", "3a", 0, 0, 0.4965], ["O", "3a", 0, 0, 0.3676], ["O", "3a", 0, 0, 0.8858]], "relaxed_in": "r²SCAN", "starting_structure": "a calculated one from the Alexandria database"}, "ground_state": {"method": "r²SCAN", "program": "dft", "energy_above_hull_meV_per_atom": 153, "band_gap_eV": 1.22, "magnetic_order": "none"}, "notes_on_the_results": {"notes": ["With 2% less and more volume (steps of 0.02 in ln V), and the shape and atoms relaxed, the pressure changes by +2.28 and −2.10 GPa, which is a bulk modulus of 110 GPa. Each 1% of volume changes a by 0.40% and c by 0.20%.", "The r²SCAN gap changes by +14 meV when squeezed and by −13 meV when stretched, so dE/d ln V is −0.68 eV and dE/dP is 6.2 meV per GPa.", "The gap stays direct, so the least direct gap has nearly the same slope.", "A slope of under 1 eV in the volume is within the method's error, so even its sign is unsure.", "The remaining notes are on the crystal's structure and ground state.", "Another structure of this formula, one from OQMD in space group R-3m, lies 95 meV per atom below the crystal."]}, "run_times": {"this_property": ["r²SCAN relaxation in a fixed cell, 5 runs (4 atoms, 864 k-points): from 12 s (1 step) to 23 s (4 steps) on 4 vCPUs (Intel Xeon), summing to 85 s.", "r²SCAN single point with band energies, 3 runs (4 atoms, 196 k-points, bands at 59 k-points): 7 to 8 s each on 4 vCPUs (Intel Xeon), summing to 22 s.", "Together these used 7.1 vCPU-minutes."]}}